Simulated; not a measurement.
{"material": "MoN on Si(111)", "family": "metallic compounds on silicon and germanium", "design": {"semiconductor": "Si", "face": "(111)", "contact": "MoN"}, "name": "MoN on Si(111)", "semiconductor": "Si", "semiconductor_face": "(111)", "contact": "MoN", "contact_structure": "rock salt", "contact_space_group": "Fm-3m", "spin": "none, so any magnetic order is left out", "terminating_element": null, "segregated_element": null, "method": "Periodic cells of alternating semiconductor and contact, each with two interfaces and its own orientation of the contact, which takes the strain. The learned potential PET-MAD chose each cell's endings and arrangement. Our DFT code then relaxed all but the semiconductor's middle in r²SCAN (PAW, 480 eV). A barrier joins r²SCAN's Fermi level to the bulk's HSE06 band edges through the electrostatic potential in that middle, with spin–orbit coupling in the valence edge. It and the interface energy are means of the cell's two interfaces. The interface energy is against the bulk semiconductor and a bulk supercell of the strained contact that is free to distort, at the chemical potentials given, which are in the middle of any range that is left free, and against the pure element for any added atoms. That supercell has the area in which the cell was searched, and is at least 8 Å thick. The interface energy with no reservoir has each cell at the potentials that favour it least, of those that the two crystals allow. A relaxation has settled once its forces are under 0.12 eV/Å and the next step promises under 0.03 eV, or once they are under 0.35 eV/Å and two steps have gained under 0.03 eV.", "check_against_measurements": {"summary": "This method failed its comparison with measurements on such contacts. Against published barriers of 12 compound contacts on Si and Ge, half of them sputtered nitrides and most with one reading, it was 0.30 eV off (root mean square). The difference between two contacts was 0.36 eV off, which is worse than the 0.26 eV of predicting none, and had the right sign in only 7 of 18 pairs that differ by 0.2 eV or more. Three of the nitrides, including the worst miss, had an amorphous layer at the interface, which the calculation lacks, but it fails without them too. SiGe and interface energies are unchecked. So these values are this method's, and aren't known to be a real contact's.", "properties": {}}, "notes": ["every interface is clean and at 0 K; the search lets the outer 3 to 4 Å of each crystal mix, which for a reactive metal can take up most or all of the contact, as that may be only 11 Å thick", "the search is short and can miss the lowest arrangement, and the barriers have no image lowering or band bending", "the k-mesh is shifted to leave out the zone's centre, so states at a band's very edge aren't sampled; a negative barrier means that the Fermi level lies in the band, and its size is rough", "VASP supplied the band edges' small steps from the k-mesh to the true extrema, and the spin–orbit shift"], "caution": "Some of these results are doubtful; see the notes after them.", "electron_barrier_eV": 0.04, "hole_barrier_eV": 1.07, "hse06_band_gap_eV": 1.12, "interface_energy_J_per_m2": -0.82, "interface_energy_with_no_reservoir_J_per_m2": -0.71, "values_are": "means over the cells", "cells_without_a_result": 0, "barrier_standard_error_eV": 0.08, "barrier_standard_error_is": "from the 0.14 eV by which such a contact's cells usually scatter", "chemical_potentials_against_the_elements_eV": {"Si": 0.0, "Mo": -0.08, "N": -0.08}, "cells": [{"contact_face": "(111)", "contact_strains_percent": [-4.9, -4.9], "area_angstrom2": 51.3, "formula": "Mo35N44Si56", "electron_barrier_eV": 0.02, "hole_barrier_eV": 1.1, "interface_energy_J_per_m2": -1.35, "depth_of_the_deepest_atom_whose_bonding_differs_from_the_bulks_angstrom": 3.9, "k_mesh": [4, 4, 1], "largest_force_eV_per_angstrom": 0.061, "relaxation_settled": true, "thickest_mixed_layer_angstrom": 1.9, "contact_atoms": 79, "contact_atoms_over_3.6_angstrom_from_the_semiconductors": 47, "structure_from_the_learned_potential": {"lattice_angstrom": [[7.693, 0.0, 0.0], [-3.846, 6.662, 0.0], [3.629, -2.852, 36.765]], "species": ["N", "N", "N", "N", "N", "N", "N", "Mo", "Mo", "Mo", "Mo", "Mo", "Mo", "Mo", "N", "N", "N", "N", "N", "N", "N", "Si", "Si", "Si", "Si", "N", "Si", "Si", "Si", "Si", "Si", "Si", "Si", "Si", "Si", "Si", "Si", "Si", "Si", "Si", "Si", "Si", "Si", "Si", "Si", "Si", "Si", "Si", "Si", "Si", "Si", "Si", "Si", "Si", "Si", "Si", "Si", "Si", "Si", "Si", "Si", "Si", "Si", "Si", "Si", "Si", "Si", "Si", "Si", "Si", "Si", "Si", "Si", "Si", "N", "Si", "Si", "Si", "Si", "N", "N", "N", "N", "N", "N", "N", "Mo", "Mo", "Mo", "Mo", "Mo", "Mo", "Mo", "N", "N", "N", "N", "N", "N", "N", "Mo", "Mo", "Mo", "Mo", "Mo", "Mo", "Mo", "N", "N", "N", "N", "N", "N", "N", "Mo", "Mo", "Mo", "Mo", "Mo", "Mo", "Mo", "N", "N", "N", "N", "N", "N", "N", "Mo", "Mo", "Mo", "Mo", "Mo", "Mo", "Mo"], "cartesian_positions_angstrom": [[1.152, 1.59, -14.33], [4.52, 5.478, -14.281], [6.223, 0.591, -14.276], [3.983, 2.504, -14.193], [-0.421, 6.394, -14.234], [1.756, 4.367, -14.223], [-1.051, 3.542, -14.193], [1.344, 6.09, -12.91], [0.608, 2.981, -12.891], [-1.663, 5.215, -12.843], [3.529, 4.219, -12.823], [5.644, 2.083, -12.79], [2.712, 1.297, -12.795], [0.054, 0.26, -12.695], [2.272, 3.037, -11.664], [5.208, 3.759, -11.605], [2.789, 5.642, -11.448], [4.386, 0.851, -11.605], [1.805, 0.134, -11.144], [-0.338, 1.948, -11.143], [0.045, 4.771, -11.046], [1.866, 4.408, -10.655], [-1.174, 3.424, -10.537], [-0.37, 6.5, -10.528], [0.691, 0.98, -10.013], [1.54, 1.946, -8.834], [1.897, 3.596, -8.501], [-1.772, 3.244, -8.265], [3.765, 6.385, -8.209], [-0.015, 6.605, -8.198], [3.895, 4.2, -7.488], [1.817, 0.824, -7.476], [5.801, 1.028, -7.466], [0.038, 4.44, -7.398], [1.923, 1.11, -5.104], [0.0, 4.442, -5.104], [5.77, 1.11, -5.104], [3.846, 4.442, -5.104], [3.846, 2.221, -4.318], [1.923, 5.552, -4.318], [0.0, 2.221, -4.318], [-1.923, 5.552, -4.318], [3.846, 2.221, -1.963], [1.923, 5.552, -1.963], [0.0, 2.221, -1.963], [-1.923, 5.552, -1.963], [-1.923, 3.331, -1.178], [-3.846, 6.662, -1.178], [1.923, 3.331, -1.178], [0.0, 6.662, -1.178], [-1.923, 3.331, 1.178], [-3.846, 6.662, 1.178], [1.923, 3.331, 1.178], [0.0, 6.662, 1.178], [0.0, 4.442, 1.963], [1.923, 1.11, 1.963], [3.846, 4.442, 1.963], [5.77, 1.11, 1.963], [0.0, 4.442, 4.318], [1.923, 1.11, 4.318], [3.846, 4.442, 4.318], [5.77, 1.11, 4.318], [1.923, 5.552, 5.104], [3.846, 2.221, 5.104], [-1.923, 5.552, 5.104], [0.0, 2.221, 5.104], [3.806, 2.224, 7.397], [-1.958, 5.639, 7.464], [2.029, 5.841, 7.472], [-0.05, 2.467, 7.487], [3.86, 0.057, 8.195], [0.079, 0.282, 8.208], [5.614, 3.422, 8.262], [1.947, 3.072, 8.5], [2.317, 4.721, 8.832], [3.154, 5.69, 10.016], [4.216, 0.177, 10.52], [5.009, 3.257, 10.53], [1.979, 2.266, 10.656], [3.798, 1.904, 11.045], [4.188, 4.73, 11.145], [2.037, 6.538, 11.141], [-0.541, 5.823, 11.591], [-1.373, 2.908, 11.588], [1.058, 1.046, 11.474], [1.571, 3.647, 11.653], [3.773, 6.426, 12.706], [1.127, 5.374, 12.795], [-1.757, 4.58, 12.798], [0.297, 2.49, 12.818], [5.506, 1.457, 12.836], [3.229, 3.692, 12.888], [2.512, 0.561, 12.916], [4.899, 3.131, 14.18], [2.084, 2.293, 14.211], [4.267, 0.275, 14.265], [-0.118, 4.184, 14.227], [-0.675, 1.205, 14.265], [-2.373, 6.074, 14.27], [2.675, 5.092, 14.32], [2.648, 0.642, 15.607], [5.374, 1.562, 15.589], [3.195, 3.505, 15.594], [0.99, 5.391, 15.656], [0.423, 2.581, 15.564], [-1.746, 4.453, 15.567], [3.702, 6.343, 15.653], [-2.327, 6.021, 16.922], [4.292, 0.328, 17.017], [2.095, 2.216, 16.901], [-0.119, 4.144, 17.0], [7.043, 1.345, 16.928], [4.828, 3.185, 16.874], [2.608, 5.076, 17.048], [3.785, 2.023, 18.376], [-1.336, 2.799, 18.378], [4.401, 4.653, 18.379], [2.256, 6.803, 18.407], [1.628, 3.609, 18.399], [-0.85, 5.792, 18.399], [1.0, 0.959, 18.365], [2.631, 0.688, 19.833], [5.359, 1.576, 19.844], [3.19, 3.533, 19.843], [1.006, 5.418, 19.657], [0.388, 2.519, 19.788], [-1.752, 4.452, 19.827], [3.764, 6.34, 19.854], [4.845, 3.156, 21.186], [-0.085, 4.146, 21.09], [-2.292, 6.042, 21.194], [-0.636, 1.252, 21.206], [2.631, 5.106, 21.169], [4.259, 0.309, 21.132], [2.085, 2.264, 21.16]]}, "structure_relaxed_in_r2scan": {"lattice_angstrom": [[7.693, 0.0, 0.0], [-3.846, 6.662, 0.0], [3.678, -2.77, 36.933]], "species": ["N", "N", "N", "N", "N", "N", "N", "Mo", "Mo", "Mo", "Mo", "Mo", "Mo", "Mo", "N", "N", "N", "N", "N", "N", "N", "Si", "Si", "Si", "Si", "N", "Si", "Si", "Si", "Si", "Si", "Si", "Si", "Si", "Si", "Si", "Si", "Si", "Si", "Si", "Si", "Si", "Si", "Si", "Si", "Si", "Si", "Si", "Si", "Si", "Si", "Si", "Si", "Si", "Si", "Si", "Si", "Si", "Si", "Si", "Si", "Si", "Si", "Si", "Si", "Si", "Si", "Si", "Si", "Si", "Si", "Si", "Si", "Si", "N", "Si", "Si", "Si", "Si", "N", "N", "N", "N", "N", "N", "N", "Mo", "Mo", "Mo", "Mo", "Mo", "Mo", "Mo", "N", "N", "N", "N", "N", "N", "N", "Mo", "Mo", "Mo", "Mo", "Mo", "Mo", "Mo", "N", "N", "N", "N", "N", "N", "N", "Mo", "Mo", "Mo", "Mo", "Mo", "Mo", "Mo", "N", "N", "N", "N", "N", "N", "N", "Mo", "Mo", "Mo", "Mo", "Mo", "Mo", "Mo"], "cartesian_positions_angstrom": [[1.132, 1.532, -14.402], [4.516, 5.451, -14.328], [6.209, 0.541, -14.373], [3.959, 2.432, -14.288], [-0.435, 6.346, -14.353], [1.75, 4.334, -14.311], [-1.054, 3.475, -14.299], [1.316, 6.043, -13.006], [0.575, 2.913, -12.954], [-1.639, 5.139, -12.888], [3.558, 4.152, -12.852], [5.59, 2.023, -12.836], [2.692, 1.207, -12.841], [0.005, 0.161, -12.781], [2.244, 2.956, -11.707], [5.202, 3.715, -11.615], [2.738, 5.562, -11.52], [4.396, 0.76, -11.625], [1.814, 0.092, -11.131], [-0.339, 1.936, -11.144], [0.009, 4.719, -10.924], [1.832, 4.326, -10.719], [-1.197, 3.38, -10.543], [-0.368, 6.463, -10.531], [0.704, 0.974, -10.057], [1.513, 1.94, -8.825], [1.924, 3.588, -8.524], [-1.754, 3.237, -8.255], [3.766, 6.377, -8.228], [-0.018, 6.632, -8.192], [3.906, 4.185, -7.482], [1.811, 0.822, -7.462], [5.812, 1.021, -7.456], [0.066, 4.453, -7.407], [1.923, 1.11, -5.104], [0.0, 4.442, -5.104], [5.77, 1.11, -5.104], [3.846, 4.442, -5.104], [3.846, 2.221, -4.318], [1.923, 5.552, -4.318], [0.0, 2.221, -4.318], [-1.923, 5.552, -4.318], [3.846, 2.221, -1.963], [1.923, 5.552, -1.963], [0.0, 2.221, -1.963], [-1.923, 5.552, -1.963], [-1.923, 3.331, -1.178], [-3.846, 6.662, -1.178], [1.923, 3.331, -1.178], [0.0, 6.662, -1.178], [-1.923, 3.331, 1.178], [-3.846, 6.662, 1.178], [1.923, 3.331, 1.178], [0.0, 6.662, 1.178], [0.0, 4.442, 1.963], [1.923, 1.11, 1.963], [3.846, 4.442, 1.963], [5.77, 1.11, 1.963], [0.0, 4.442, 4.318], [1.923, 1.11, 4.318], [3.846, 4.442, 4.318], [5.77, 1.11, 4.318], [1.923, 5.552, 5.104], [3.846, 2.221, 5.104], [-1.923, 5.552, 5.104], [0.0, 2.221, 5.104], [3.772, 2.206, 7.407], [-1.97, 5.631, 7.458], [2.027, 5.833, 7.461], [-0.069, 2.464, 7.484], [3.859, 0.028, 8.192], [0.073, 0.271, 8.232], [5.593, 3.415, 8.264], [1.911, 3.065, 8.527], [2.316, 4.715, 8.823], [3.132, 5.671, 10.057], [4.216, 0.184, 10.532], [5.035, 3.275, 10.556], [2.01, 2.324, 10.725], [3.826, 1.925, 10.946], [4.173, 4.715, 11.138], [2.034, 6.563, 11.141], [-0.539, 5.862, 11.607], [-1.362, 2.925, 11.614], [1.109, 1.099, 11.55], [1.611, 3.701, 11.706], [3.831, 6.486, 12.778], [1.159, 5.441, 12.84], [-1.685, 4.602, 12.863], [0.282, 2.534, 12.863], [5.496, 1.497, 12.896], [3.276, 3.745, 12.958], [2.563, 0.58, 12.988], [4.911, 3.17, 14.323], [2.095, 2.32, 14.278], [4.31, 0.3, 14.361], [-0.101, 4.22, 14.333], [-0.663, 1.211, 14.332], [-2.349, 6.074, 14.351], [2.699, 5.108, 14.413], [2.662, 0.671, 15.638], [5.403, 1.625, 15.68], [3.225, 3.51, 15.69], [1.014, 5.404, 15.71], [0.453, 2.589, 15.62], [-1.741, 4.464, 15.677], [3.752, 6.356, 15.7], [-2.257, 6.091, 16.967], [4.338, 0.374, 17.052], [2.088, 2.239, 16.954], [-0.118, 4.166, 17.045], [7.085, 1.333, 16.957], [4.858, 3.206, 17.077], [2.657, 5.057, 17.103], [3.633, 1.867, 18.452], [-1.064, 2.739, 18.484], [4.356, 4.98, 18.473], [2.268, 6.752, 18.481], [1.552, 3.651, 18.468], [-0.713, 5.879, 18.477], [1.032, 0.991, 18.509], [2.621, 0.678, 19.965], [5.378, 1.612, 19.877], [3.204, 3.547, 19.883], [1.047, 5.469, 19.81], [0.48, 2.502, 19.968], [-1.732, 4.444, 19.868], [3.798, 6.411, 19.988], [4.868, 3.207, 21.233], [-0.058, 4.18, 21.199], [-2.262, 6.054, 21.307], [-0.612, 1.289, 21.336], [2.666, 5.132, 21.27], [4.323, 0.364, 21.244], [2.139, 2.266, 21.293]]}}, {"contact_face": "(111)", "contact_strains_percent": [-4.9, -4.9], "area_angstrom2": 51.3, "formula": "Mo35N43Si56", "electron_barrier_eV": 0.01, "hole_barrier_eV": 1.11, "interface_energy_J_per_m2": -1.19, "rough_electron_barriers_at_the_semiconductors_upper_and_lower_faces_from_the_field_in_its_middle_eV": [-0.05, 0.07], "k_mesh": [4, 4, 1], "largest_force_eV_per_angstrom": 0.264, "relaxation_settled": true, "thickest_mixed_layer_angstrom": 1.7, "contact_atoms": 78, "contact_atoms_over_3.6_angstrom_from_the_semiconductors": 48, "structure_from_the_learned_potential": {"lattice_angstrom": [[7.693, 0.0, 0.0], [-3.846, 6.662, 0.0], [-3.063, 0.839, 36.746]], "species": ["N", "N", "N", "N", "N", "N", "N", "Mo", "Mo", "Mo", "Mo", "Mo", "Mo", "Mo", "N", "N", "N", "N", "N", "N", "N", "Si", "Si", "Si", "Si", "N", "Si", "Si", "Si", "Si", "Si", "Si", "Si", "Si", "Si", "Si", "Si", "Si", "Si", "Si", "Si", "Si", "Si", "Si", "Si", "Si", "Si", "Si", "Si", "Si", "Si", "Si", "Si", "Si", "Si", "Si", "Si", "Si", "Si", "Si", "Si", "Si", "Si", "Si", "Si", "Si", "Si", "Si", "Si", "Si", "Si", "Si", "Si", "Si", "Si", "Si", "Si", "Si", "N", "N", "N", "N", "N", "N", "N", "Mo", "Mo", "Mo", "Mo", "Mo", "Mo", "Mo", "N", "N", "N", "N", "N", "N", "N", "Mo", "Mo", "Mo", "Mo", "Mo", "Mo", "Mo", "N", "N", "N", "N", "N", "N", "N", "Mo", "Mo", "Mo", "Mo", "Mo", "Mo", "Mo", "N", "N", "N", "N", "N", "N", "N", "Mo", "Mo", "Mo", "Mo", "Mo", "Mo", "Mo"], "cartesian_positions_angstrom": [[1.848, 0.127, -14.321], [3.123, 5.819, -14.264], [-0.297, 1.966, -14.263], [4.645, 1.027, -14.137], [5.277, 3.887, -14.139], [2.488, 3.018, -14.137], [0.288, 4.865, -14.118], [0.286, 0.472, -12.963], [2.843, 1.301, -12.811], [5.904, 2.258, -12.745], [-1.438, 5.312, -12.737], [1.605, 6.075, -12.726], [0.726, 3.164, -12.72], [3.693, 4.389, -12.71], [-0.104, 6.509, -11.652], [1.98, 4.354, -11.53], [-0.898, 3.713, -11.521], [3.951, 2.498, -11.307], [1.286, 1.609, -11.193], [6.316, 0.706, -11.153], [-2.833, 5.447, -11.013], [4.598, 0.976, -10.612], [2.342, 2.952, -10.561], [0.247, 0.302, -10.382], [-1.603, 4.44, -10.083], [-0.544, 5.273, -8.934], [3.799, 0.223, -8.566], [1.989, 3.312, -8.259], [5.635, 3.03, -8.234], [-3.758, 6.661, -8.109], [-0.119, 4.146, -7.617], [3.897, 4.399, -7.432], [1.988, 1.168, -7.415], [5.724, 0.853, -7.412], [1.923, 1.11, -5.104], [0.0, 4.442, -5.104], [5.77, 1.11, -5.104], [3.846, 4.442, -5.104], [3.846, 2.221, -4.318], [1.923, 5.552, -4.318], [0.0, 2.221, -4.318], [-1.923, 5.552, -4.318], [3.846, 2.221, -1.963], [1.923, 5.552, -1.963], [0.0, 2.221, -1.963], [-1.923, 5.552, -1.963], [-1.923, 3.331, -1.178], [-3.846, 6.662, -1.178], [1.923, 3.331, -1.178], [0.0, 6.662, -1.178], [-1.923, 3.331, 1.178], [-3.846, 6.662, 1.178], [1.923, 3.331, 1.178], [0.0, 6.662, 1.178], [0.0, 4.442, 1.963], [1.923, 1.11, 1.963], [3.846, 4.442, 1.963], [5.77, 1.11, 1.963], [0.0, 4.442, 4.318], [1.923, 1.11, 4.318], [3.846, 4.442, 4.318], [5.77, 1.11, 4.318], [1.923, 5.552, 5.104], [3.846, 2.221, 5.104], [-1.923, 5.552, 5.104], [0.0, 2.221, 5.104], [1.9, 5.492, 7.439], [3.903, 2.233, 7.439], [-1.972, 5.594, 7.438], [-0.006, 2.217, 7.542], [3.839, -0.002, 8.147], [3.758, 6.63, 8.271], [1.984, 3.271, 8.269], [-1.912, 3.417, 8.273], [3.833, 0.002, 10.456], [-2.078, 4.018, 10.546], [3.309, 6.206, 10.543], [2.572, 3.115, 10.546], [3.835, 4.447, 10.984], [1.639, 6.352, 11.202], [-1.113, 5.39, 11.206], [3.276, 1.592, 11.206], [0.38, 0.526, 11.64], [5.992, 2.731, 11.646], [1.262, 3.428, 11.639], [6.401, 0.976, 12.806], [1.694, 1.753, 12.808], [-0.461, 3.94, 12.807], [4.329, 2.671, 12.892], [-2.595, 5.766, 12.882], [2.041, 4.897, 12.889], [3.83, 0.005, 13.063], [-0.019, 2.219, 14.205], [3.319, 6.066, 14.231], [-2.219, 4.057, 14.233], [2.673, 3.203, 14.242], [4.861, 1.271, 14.362], [2.216, 0.266, 14.339], [0.563, 5.134, 14.35], [6.581, 0.972, 15.61], [3.845, 0.012, 15.811], [-2.766, 5.674, 15.607], [4.337, 2.859, 15.658], [1.625, 1.919, 15.599], [2.194, 4.796, 15.651], [-0.577, 3.776, 15.593], [3.288, 6.079, 16.932], [0.465, 5.028, 17.047], [-2.258, 4.109, 16.942], [4.932, 1.291, 17.155], [2.161, 0.307, 17.003], [2.714, 3.218, 16.974], [-0.003, 2.205, 16.929], [6.186, 2.678, 18.376], [3.063, 1.67, 18.407], [0.604, 0.517, 18.438], [3.871, 4.533, 18.432], [1.073, 3.475, 18.432], [1.735, 6.137, 18.394], [-1.28, 5.327, 18.443], [6.562, 0.961, 19.734], [3.795, -0.034, 19.727], [-2.796, 5.722, 19.953], [4.365, 2.882, 19.752], [1.588, 1.871, 19.92], [2.176, 4.717, 19.902], [-0.58, 3.826, 19.897], [-2.224, 4.13, 21.253], [2.689, 3.132, 21.224], [-0.056, 2.237, 21.211], [3.253, 6.005, 21.237], [0.551, 5.062, 21.216], [4.896, 1.254, 20.996], [2.173, 0.304, 21.26]]}, "structure_relaxed_in_r2scan": {"lattice_angstrom": [[7.693, 0.0, 0.0], [-3.846, 6.662, 0.0], [-3.088, 0.884, 36.901]], "species": ["N", "N", "N", "N", "N", "N", "N", "Mo", "Mo", "Mo", "Mo", "Mo", "Mo", "Mo", "N", "N", "N", "N", "N", "N", "N", "Si", "Si", "Si", "Si", "N", "Si", "Si", "Si", "Si", "Si", "Si", "Si", "Si", "Si", "Si", "Si", "Si", "Si", "Si", "Si", "Si", "Si", "Si", "Si", "Si", "Si", "Si", "Si", "Si", "Si", "Si", "Si", "Si", "Si", "Si", "Si", "Si", "Si", "Si", "Si", "Si", "Si", "Si", "Si", "Si", "Si", "Si", "Si", "Si", "Si", "Si", "Si", "Si", "Si", "Si", "Si", "Si", "N", "N", "N", "N", "N", "N", "N", "Mo", "Mo", "Mo", "Mo", "Mo", "Mo", "Mo", "N", "N", "N", "N", "N", "N", "N", "Mo", "Mo", "Mo", "Mo", "Mo", "Mo", "Mo", "N", "N", "N", "N", "N", "N", "N", "Mo", "Mo", "Mo", "Mo", "Mo", "Mo", "Mo", "N", "N", "N", "N", "N", "N", "N", "Mo", "Mo", "Mo", "Mo", "Mo", "Mo", "Mo"], "cartesian_positions_angstrom": [[1.873, 0.075, -14.373], [3.141, 5.784, -14.31], [-0.283, 1.915, -14.308], [4.67, 0.998, -14.206], [5.285, 3.843, -14.22], [2.516, 2.966, -14.22], [0.307, 4.823, -14.195], [0.322, 0.42, -13.021], [2.858, 1.264, -12.831], [5.897, 2.201, -12.761], [-1.415, 5.282, -12.785], [1.614, 6.047, -12.761], [0.724, 3.107, -12.764], [3.737, 4.35, -12.73], [-0.113, 6.469, -11.653], [2.007, 4.327, -11.566], [-0.88, 3.656, -11.53], [3.935, 2.437, -11.279], [1.287, 1.57, -11.178], [6.299, 0.675, -11.117], [-2.827, 5.419, -11.016], [4.587, 0.908, -10.623], [2.332, 2.932, -10.599], [0.245, 0.284, -10.418], [-1.586, 4.409, -10.124], [-0.556, 5.247, -8.929], [3.803, 0.194, -8.55], [1.987, 3.306, -8.266], [5.633, 3.026, -8.226], [-3.742, 6.66, -8.127], [-0.115, 4.125, -7.596], [3.894, 4.393, -7.432], [2.002, 1.162, -7.406], [5.731, 0.836, -7.411], [1.923, 1.11, -5.104], [0.0, 4.442, -5.104], [5.77, 1.11, -5.104], [3.846, 4.442, -5.104], [3.846, 2.221, -4.318], [1.923, 5.552, -4.318], [0.0, 2.221, -4.318], [-1.923, 5.552, -4.318], [3.846, 2.221, -1.963], [1.923, 5.552, -1.963], [0.0, 2.221, -1.963], [-1.923, 5.552, -1.963], [-1.923, 3.331, -1.178], [-3.846, 6.662, -1.178], [1.923, 3.331, -1.178], [0.0, 6.662, -1.178], [-1.923, 3.331, 1.178], [-3.846, 6.662, 1.178], [1.923, 3.331, 1.178], [0.0, 6.662, 1.178], [0.0, 4.442, 1.963], [1.923, 1.11, 1.963], [3.846, 4.442, 1.963], [5.77, 1.11, 1.963], [0.0, 4.442, 4.318], [1.923, 1.11, 4.318], [3.846, 4.442, 4.318], [5.77, 1.11, 4.318], [1.923, 5.552, 5.104], [3.846, 2.221, 5.104], [-1.923, 5.552, 5.104], [0.0, 2.221, 5.104], [1.894, 5.48, 7.443], [3.92, 2.245, 7.444], [-1.981, 5.618, 7.444], [-0.01, 2.222, 7.51], [3.84, 0.008, 8.171], [3.735, 6.657, 8.267], [1.973, 3.25, 8.269], [-1.888, 3.434, 8.276], [3.838, 0.014, 10.498], [-2.072, 4.003, 10.574], [3.326, 6.224, 10.554], [2.557, 3.13, 10.564], [3.835, 4.458, 10.809], [1.652, 6.36, 11.202], [-1.104, 5.386, 11.212], [3.269, 1.607, 11.207], [0.41, 0.492, 11.67], [5.972, 2.734, 11.692], [1.276, 3.453, 11.675], [6.41, 0.963, 12.871], [1.69, 1.738, 12.857], [-0.433, 3.955, 12.854], [4.321, 2.672, 12.959], [-2.58, 5.749, 12.946], [2.076, 4.903, 12.948], [3.821, -0.003, 13.125], [-0.023, 2.216, 14.29], [3.33, 6.071, 14.335], [-2.222, 4.066, 14.343], [2.678, 3.208, 14.334], [4.853, 1.266, 14.42], [2.226, 0.257, 14.424], [0.571, 5.156, 14.411], [6.575, 0.976, 15.686], [3.835, 0.025, 15.881], [-2.774, 5.691, 15.695], [4.37, 2.864, 15.716], [1.621, 1.918, 15.651], [2.214, 4.783, 15.701], [-0.571, 3.799, 15.641], [3.281, 6.068, 17.02], [0.522, 5.001, 17.072], [-2.255, 4.106, 17.044], [4.938, 1.298, 17.187], [2.132, 0.295, 17.084], [2.691, 3.168, 17.016], [0.001, 2.243, 16.99], [6.215, 2.636, 18.478], [3.13, 1.771, 18.52], [0.602, 0.725, 18.52], [3.823, 4.495, 18.52], [1.08, 3.51, 18.458], [1.716, 6.136, 18.487], [-1.2, 5.267, 18.494], [6.592, 0.958, 19.9], [3.776, -0.024, 19.875], [-2.788, 5.704, 20.014], [4.347, 2.917, 19.921], [1.615, 1.857, 20.037], [2.161, 4.738, 20.007], [-0.577, 3.81, 20.011], [-2.243, 4.125, 21.356], [2.688, 3.16, 21.333], [-0.034, 2.227, 21.332], [3.274, 6.005, 21.32], [0.524, 5.064, 21.33], [4.902, 1.258, 21.126], [2.175, 0.285, 21.347]]}}, {"contact_face": "(111)", "contact_strains_percent": [-3.9, -3.9], "area_angstrom2": 89.7, "formula": "Mo60N74Si112", "electron_barrier_eV": 0.11, "hole_barrier_eV": 1.01, "interface_energy_J_per_m2": 0.09, "k_mesh": [4, 4, 1], "largest_force_eV_per_angstrom": 0.101, "relaxation_settled": true, "thickest_mixed_layer_angstrom": 1.8, "contact_atoms": 134, "contact_atoms_over_3.6_angstrom_from_the_semiconductors": 82, "structure_from_the_learned_potential": {"lattice_angstrom": [[-1.923, 9.993, 0.0], [-7.693, -6.662, 0.0], [-3.062, 2.538, 39.768]], "species": ["N", "N", "N", "N", "N", "N", "N", "N", "N", "N", "N", "N", "Mo", "Mo", "Mo", "Mo", "Mo", "Mo", "Mo", "Mo", "Mo", "Mo", "Mo", "Mo", "N", "N", "N", "N", "N", "N", "N", "N", "N", "N", "N", "N", "Si", "Si", "Si", "Si", "Si", "Si", "Si", "N", "Si", "Si", "Si", "Si", "Si", "Si", "Si", "Si", "Si", "Si", "Si", "Si", "Si", "Si", "Si", "Si", "Si", "Si", "Si", "Si", "Si", "Si", "Si", "Si", "Si", "Si", "Si", "Si", "Si", "Si", "Si", "Si", "Si", "Si", "Si", "Si", "Si", "Si", "Si", "Si", "Si", "Si", "Si", "Si", "Si", "Si", "Si", "Si", "Si", "Si", "Si", "Si", "Si", "Si", "Si", "Si", "Si", "Si", "Si", "Si", "Si", "Si", "Si", "Si", "Si", "Si", "Si", "Si", "Si", "Si", "Si", "Si", "Si", "Si", "Si", "Si", "Si", "Si", "Si", "Si", "Si", "Si", "Si", "Si", "Si", "Si", "Si", "Si", "Si", "Si", "Si", "Si", "Si", "Si", "Si", "Si", "Si", "Si", "N", "Si", "Si", "Si", "Si", "Si", "Si", "Si", "N", "N", "N", "N", "N", "N", "N", "N", "N", "N", "N", "N", "Mo", "Mo", "Mo", "Mo", "Mo", "Mo", "Mo", "Mo", "Mo", "Mo", "Mo", "Mo", "N", "N", "N", "N", "N", "N", "N", "N", "N", "N", "N", "N", "Mo", "Mo", "Mo", "Mo", "Mo", "Mo", "Mo", "Mo", "Mo", "Mo", "Mo", "Mo", "N", "N", "N", "N", "N", "N", "N", "N", "N", "N", "N", "N", "Mo", "Mo", "Mo", "Mo", "Mo", "Mo", "Mo", "Mo", "Mo", "Mo", "Mo", "Mo", "N", "N", "N", "N", "N", "N", "N", "N", "N", "N", "N", "N", "Mo", "Mo", "Mo", "Mo", "Mo", "Mo", "Mo", "Mo", "Mo", "Mo", "Mo", "Mo"], "cartesian_positions_angstrom": [[-7.601, -2.502, -17.41], [-5.67, 3.065, -17.454], [-1.789, -1.34, -17.366], [-3.707, 0.915, -17.348], [-8.494, 2.472, -17.335], [-4.692, 5.88, -17.361], [-2.831, 3.633, -17.357], [-5.633, -4.78, -17.298], [-4.672, -1.979, -17.289], [-0.888, 1.406, -17.243], [-6.526, 0.317, -17.228], [-1.813, 6.425, -17.184], [-5.889, 4.616, -16.066], [-4.184, 2.584, -16.058], [-6.179, -3.122, -15.956], [-2.202, 8.254, -15.932], [-1.191, 3.282, -15.936], [-2.212, 0.209, -15.91], [-2.991, -2.412, -15.924], [-3.175, 5.159, -15.905], [-7.733, -0.982, -15.868], [-4.837, -0.266, -15.865], [-8.766, 4.057, -15.86], [-6.882, 2.149, -15.872], [-7.435, -4.253, -14.733], [-6.076, -1.487, -14.71], [-1.521, 4.913, -14.655], [-7.143, 3.794, -14.565], [-4.371, -3.644, -14.547], [-2.472, 2.002, -14.477], [-8.027, 0.648, -14.394], [-5.293, 1.448, -14.415], [-4.445, 4.09, -14.388], [-0.743, -0.125, -14.324], [-3.176, 7.118, -14.329], [-3.452, -1.11, -14.231], [-4.823, -2.165, -13.727], [-0.87, 1.581, -13.722], [-1.705, 6.337, -13.696], [-5.988, 4.818, -13.621], [-1.811, -1.353, -13.572], [-3.958, 2.473, -13.589], [-6.651, 1.006, -13.298], [-5.423, -2.207, -12.12], [-5.816, -0.555, -11.651], [-7.861, -4.6, -11.497], [-1.861, 5.709, -11.405], [-7.592, 2.155, -11.398], [-5.74, 5.278, -11.343], [-1.93, -1.184, -11.273], [-3.772, 2.329, -11.273], [-5.771, -3.524, -10.993], [-1.851, 3.457, -10.64], [-3.803, 0.107, -10.618], [-9.583, 3.242, -10.601], [-3.888, 6.583, -10.59], [-5.753, 3.191, -10.427], [-7.698, 0.029, -10.415], [-5.78, -3.292, -8.466], [-1.901, 3.359, -8.27], [-3.84, 0.02, -8.257], [-9.582, 3.321, -8.245], [-3.864, 6.641, -8.238], [-5.766, 3.325, -8.126], [-7.692, -0.008, -8.118], [-3.873, -2.222, -7.508], [-7.692, 4.503, -7.488], [-1.903, 1.121, -7.484], [-7.662, -2.247, -7.466], [-1.942, 7.772, -7.442], [-3.824, 4.437, -7.439], [-5.755, 1.102, -7.419], [-7.693, -2.221, -5.104], [-1.923, 7.773, -5.104], [-5.77, 1.11, -5.104], [-7.693, 4.442, -5.104], [-1.923, 1.11, -5.104], [-3.846, 4.442, -5.104], [-3.846, -2.221, -5.104], [-5.77, -1.11, -4.318], [-7.693, 2.221, -4.318], [-3.846, 2.221, -4.318], [-5.77, 5.552, -4.318], [-7.693, -4.442, -4.318], [-1.923, 5.552, -4.318], [-1.923, -1.11, -4.318], [-5.77, -1.11, -1.963], [-7.693, 2.221, -1.963], [-3.846, 2.221, -1.963], [-5.77, 5.552, -1.963], [-7.693, -4.442, -1.963], [-1.923, 5.552, -1.963], [-1.923, -1.11, -1.963], [-3.846, 0.0, -1.178], [-5.77, 3.331, -1.178], [-1.923, 3.331, -1.178], [-3.846, 6.662, -1.178], [-5.77, -3.331, -1.178], [-7.693, 0.0, -1.178], [-1.923, 9.993, -1.178], [-3.846, 0.0, 1.178], [-5.77, 3.331, 1.178], [-1.923, 3.331, 1.178], [-3.846, 6.662, 1.178], [-5.77, -3.331, 1.178], [-7.693, 0.0, 1.178], [-1.923, 9.993, 1.178], [-1.923, 1.11, 1.963], [-3.846, 4.442, 1.963], [-7.693, -2.221, 1.963], [-1.923, 7.773, 1.963], [-3.846, -2.221, 1.963], [-5.77, 1.11, 1.963], [-7.693, 4.442, 1.963], [-1.923, 1.11, 4.318], [-3.846, 4.442, 4.318], [-7.693, -2.221, 4.318], [-1.923, 7.773, 4.318], [-3.846, -2.221, 4.318], [-5.77, 1.11, 4.318], [-7.693, 4.442, 4.318], [-7.693, -4.442, 5.104], [-1.923, 5.552, 5.104], [-5.77, -1.11, 5.104], [-7.693, 2.221, 5.104], [-1.923, -1.11, 5.104], [-3.846, 2.221, 5.104], [-5.77, 5.552, 5.104], [-7.67, 2.249, 7.377], [-1.792, 5.531, 7.422], [-1.879, -1.18, 7.433], [-7.81, -4.409, 7.467], [-3.839, 2.132, 7.462], [-5.643, -1.108, 7.52], [-5.627, 5.36, 7.603], [-9.611, 3.321, 8.101], [-7.568, 0.06, 8.136], [-3.687, 6.59, 8.179], [-2.026, 3.347, 8.249], [-5.747, 3.154, 8.305], [-3.674, -0.009, 8.35], [-6.17, -3.164, 8.576], [-6.802, 5.723, 8.906], [-6.729, 4.393, 10.074], [-1.884, 9.62, 10.364], [-7.631, 0.522, 10.41], [-3.08, 6.644, 10.419], [-2.236, 3.438, 10.594], [-3.2, 0.502, 10.64], [-6.934, -2.676, 10.719], [-1.648, 7.807, 10.728], [-8.231, 3.928, 11.067], [-1.51, 0.029, 11.259], [-2.654, 5.051, 11.282], [-7.378, -1.022, 11.313], [-3.282, 2.185, 11.311], [-0.661, 3.085, 11.385], [-6.625, 1.546, 11.473], [-4.333, 7.197, 11.504], [-5.684, 4.528, 11.463], [-4.287, -0.414, 11.641], [-5.619, -3.21, 11.749], [-6.8, 3.253, 12.668], [-5.669, 6.173, 12.734], [-4.08, 4.04, 12.734], [-2.687, -1.183, 12.758], [-1.717, 1.625, 12.795], [-6.842, -4.558, 12.812], [-5.062, 1.118, 12.83], [-5.809, -1.438, 12.841], [-0.987, 4.708, 12.831], [-2.022, 9.488, 13.012], [-2.994, 6.592, 13.029], [-7.655, 0.532, 13.018], [-2.284, 3.378, 14.122], [-4.174, -2.137, 14.153], [-7.108, 5.032, 14.195], [-3.223, 0.605, 14.206], [-8.082, 2.222, 14.254], [-7.096, -2.755, 14.193], [-5.188, 2.805, 14.186], [-4.241, 5.543, 14.257], [-3.189, 8.3, 14.32], [-6.135, 0.087, 14.343], [-0.328, 1.066, 14.342], [-1.33, 6.176, 14.412], [-5.814, -1.648, 15.563], [-6.756, 3.403, 15.493], [-7.737, 0.592, 15.743], [-0.996, 4.456, 15.533], [-1.97, 1.693, 15.548], [-6.752, -4.44, 15.597], [-1.968, 9.435, 15.726], [-2.91, 6.65, 15.754], [-3.896, 3.881, 15.525], [-4.815, 1.142, 15.62], [-2.917, -1.036, 15.527], [-5.832, 6.149, 15.536], [-4.177, -2.162, 16.808], [-5.163, 2.776, 16.887], [-6.109, 0.013, 17.096], [-7.104, -2.767, 16.888], [-0.375, 1.164, 17.074], [-7.091, 5.07, 16.95], [-7.981, 2.33, 16.885], [-1.308, 6.207, 17.107], [-2.295, 3.38, 16.799], [-3.204, 0.64, 16.962], [-3.261, 8.322, 16.985], [-4.263, 5.579, 17.061], [-7.459, -1.304, 18.389], [-8.247, 3.824, 18.359], [-1.577, 8.024, 18.372], [-2.508, 4.908, 18.339], [-3.501, 2.46, 18.313], [-0.819, 2.916, 18.314], [-1.715, -0.154, 18.393], [-4.658, 7.372, 18.358], [-5.552, 4.276, 18.33], [-6.558, 1.815, 18.354], [-4.391, -0.621, 18.33], [-5.415, -3.086, 18.276], [-5.768, -1.548, 19.735], [-6.792, 3.328, 19.828], [-7.741, 0.566, 19.728], [-1.092, 4.468, 19.834], [-1.994, 1.699, 19.712], [-6.791, -4.368, 19.572], [-1.97, 9.528, 19.82], [-2.921, 6.723, 19.608], [-3.915, 3.973, 19.771], [-4.822, 1.156, 19.634], [-2.918, -1.072, 19.882], [-5.833, 6.122, 19.674], [-1.348, 6.141, 21.092], [-0.385, 1.158, 21.064], [-3.229, 8.422, 21.184], [-4.244, 5.614, 21.057], [-5.163, 2.869, 21.1], [-2.333, 3.339, 21.161], [-3.256, 0.611, 21.106], [-4.228, -2.155, 21.131], [-7.118, 5.057, 20.983], [-8.053, 2.256, 21.183], [-6.135, 0.071, 21.067], [-7.083, -2.686, 20.983]]}, "structure_relaxed_in_r2scan": {"lattice_angstrom": [[-1.923, 9.993, 0.0], [-7.693, -6.662, 0.0], [-3.099, 2.6, 39.944]], "species": ["N", "N", "N", "N", "N", "N", "N", "N", "N", "N", "N", "N", "Mo", "Mo", "Mo", "Mo", "Mo", "Mo", "Mo", "Mo", "Mo", "Mo", "Mo", "Mo", "N", "N", "N", "N", "N", "N", "N", "N", "N", "N", "N", "N", "Si", "Si", "Si", "Si", "Si", "Si", "Si", "N", "Si", "Si", "Si", "Si", "Si", "Si", "Si", "Si", "Si", "Si", "Si", "Si", "Si", "Si", "Si", "Si", "Si", "Si", "Si", "Si", "Si", "Si", "Si", "Si", "Si", "Si", "Si", "Si", "Si", "Si", "Si", "Si", "Si", "Si", "Si", "Si", "Si", "Si", "Si", "Si", "Si", "Si", "Si", "Si", "Si", "Si", "Si", "Si", "Si", "Si", "Si", "Si", "Si", "Si", "Si", "Si", "Si", "Si", "Si", "Si", "Si", "Si", "Si", "Si", "Si", "Si", "Si", "Si", "Si", "Si", "Si", "Si", "Si", "Si", "Si", "Si", "Si", "Si", "Si", "Si", "Si", "Si", "Si", "Si", "Si", "Si", "Si", "Si", "Si", "Si", "Si", "Si", "Si", "Si", "Si", "Si", "Si", "Si", "N", "Si", "Si", "Si", "Si", "Si", "Si", "Si", "N", "N", "N", "N", "N", "N", "N", "N", "N", "N", "N", "N", "Mo", "Mo", "Mo", "Mo", "Mo", "Mo", "Mo", "Mo", "Mo", "Mo", "Mo", "Mo", "N", "N", "N", "N", "N", "N", "N", "N", "N", "N", "N", "N", "Mo", "Mo", "Mo", "Mo", "Mo", "Mo", "Mo", "Mo", "Mo", "Mo", "Mo", "Mo", "N", "N", "N", "N", "N", "N", "N", "N", "N", "N", "N", "N", "Mo", "Mo", "Mo", "Mo", "Mo", "Mo", "Mo", "Mo", "Mo", "Mo", "Mo", "Mo", "N", "N", "N", "N", "N", "N", "N", "N", "N", "N", "N", "N", "Mo", "Mo", "Mo", "Mo", "Mo", "Mo", "Mo", "Mo", "Mo", "Mo", "Mo", "Mo"], "cartesian_positions_angstrom": [[-7.64, -2.502, -17.457], [-5.693, 3.02, -17.506], [-1.828, -1.293, -17.395], [-3.719, 0.886, -17.474], [-8.55, 2.463, -17.441], [-4.71, 5.889, -17.466], [-2.877, 3.625, -17.466], [-5.664, -4.799, -17.416], [-4.706, -1.97, -17.341], [-0.891, 1.433, -17.431], [-6.572, 0.32, -17.392], [-1.827, 6.395, -17.298], [-5.893, 4.598, -16.139], [-4.166, 2.484, -16.159], [-6.217, -3.16, -15.976], [-2.239, 8.16, -16.068], [-1.301, 3.209, -15.934], [-2.09, 0.477, -16.018], [-3.066, -2.444, -15.99], [-3.199, 5.162, -16.008], [-7.648, -0.866, -15.89], [-4.948, -0.242, -15.917], [-8.854, 4.102, -15.902], [-6.98, 2.101, -15.856], [-7.452, -4.224, -14.726], [-6.109, -1.51, -14.709], [-1.526, 4.93, -14.775], [-7.186, 3.789, -14.645], [-4.426, -3.664, -14.531], [-2.49, 2.061, -14.372], [-7.98, 0.59, -14.282], [-5.34, 1.47, -14.377], [-4.497, 4.099, -14.378], [-0.822, -0.049, -14.312], [-3.125, 7.178, -14.322], [-3.496, -1.152, -14.223], [-4.855, -2.167, -13.731], [-0.873, 1.622, -13.709], [-1.71, 6.299, -13.744], [-6.038, 4.789, -13.687], [-1.852, -1.316, -13.639], [-4.033, 2.52, -13.628], [-6.62, 0.964, -13.247], [-5.449, -2.216, -12.1], [-5.807, -0.573, -11.584], [-7.87, -4.59, -11.474], [-1.882, 5.673, -11.429], [-7.597, 2.146, -11.369], [-5.768, 5.246, -11.379], [-1.949, -1.199, -11.312], [-3.813, 2.325, -11.296], [-5.777, -3.54, -10.98], [-1.888, 3.439, -10.633], [-3.789, 0.104, -10.597], [-9.6, 3.228, -10.613], [-3.909, 6.561, -10.619], [-5.767, 3.183, -10.4], [-7.733, 0.008, -10.417], [-5.783, -3.288, -8.478], [-1.913, 3.358, -8.266], [-3.833, 0.018, -8.247], [-9.587, 3.313, -8.258], [-3.876, 6.637, -8.258], [-5.776, 3.33, -8.109], [-7.704, -0.011, -8.119], [-3.877, -2.226, -7.507], [-7.705, 4.505, -7.49], [-1.9, 1.119, -7.481], [-7.667, -2.25, -7.468], [-1.953, 7.768, -7.446], [-3.83, 4.441, -7.435], [-5.759, 1.098, -7.421], [-7.693, -2.221, -5.104], [-1.923, 7.773, -5.104], [-5.77, 1.11, -5.104], [-7.693, 4.442, -5.104], [-1.923, 1.11, -5.104], [-3.846, 4.442, -5.104], [-3.846, -2.221, -5.104], [-5.77, -1.11, -4.318], [-7.693, 2.221, -4.318], [-3.846, 2.221, -4.318], [-5.77, 5.552, -4.318], [-7.693, -4.442, -4.318], [-1.923, 5.552, -4.318], [-1.923, -1.11, -4.318], [-5.77, -1.11, -1.963], [-7.693, 2.221, -1.963], [-3.846, 2.221, -1.963], [-5.77, 5.552, -1.963], [-7.693, -4.442, -1.963], [-1.923, 5.552, -1.963], [-1.923, -1.11, -1.963], [-3.846, 0.0, -1.178], [-5.77, 3.331, -1.178], [-1.923, 3.331, -1.178], [-3.846, 6.662, -1.178], [-5.77, -3.331, -1.178], [-7.693, 0.0, -1.178], [-1.923, 9.993, -1.178], [-3.846, 0.0, 1.178], [-5.77, 3.331, 1.178], [-1.923, 3.331, 1.178], [-3.846, 6.662, 1.178], [-5.77, -3.331, 1.178], [-7.693, 0.0, 1.178], [-1.923, 9.993, 1.178], [-1.923, 1.11, 1.963], [-3.846, 4.442, 1.963], [-7.693, -2.221, 1.963], [-1.923, 7.773, 1.963], [-3.846, -2.221, 1.963], [-5.77, 1.11, 1.963], [-7.693, 4.442, 1.963], [-1.923, 1.11, 4.318], [-3.846, 4.442, 4.318], [-7.693, -2.221, 4.318], [-1.923, 7.773, 4.318], [-3.846, -2.221, 4.318], [-5.77, 1.11, 4.318], [-7.693, 4.442, 4.318], [-7.693, -4.442, 5.104], [-1.923, 5.552, 5.104], [-5.77, -1.11, 5.104], [-7.693, 2.221, 5.104], [-1.923, -1.11, 5.104], [-3.846, 2.221, 5.104], [-5.77, 5.552, 5.104], [-7.668, 2.263, 7.39], [-1.789, 5.55, 7.424], [-1.869, -1.177, 7.425], [-7.781, -4.418, 7.446], [-3.84, 2.124, 7.458], [-5.643, -1.104, 7.522], [-5.602, 5.37, 7.582], [-9.618, 3.331, 8.128], [-7.56, 0.07, 8.169], [-3.699, 6.603, 8.194], [-2.0, 3.337, 8.189], [-5.733, 3.174, 8.302], [-3.664, -0.019, 8.347], [-6.156, -3.171, 8.572], [-6.775, 5.72, 8.902], [-6.678, 4.42, 10.127], [-1.884, 9.618, 10.407], [-7.691, 0.471, 10.466], [-3.114, 6.644, 10.451], [-2.239, 3.416, 10.532], [-3.216, 0.492, 10.675], [-6.946, -2.686, 10.73], [-1.689, 7.795, 10.603], [-8.23, 3.986, 10.986], [-1.505, 0.053, 11.301], [-2.702, 5.014, 11.133], [-7.412, -1.078, 11.282], [-3.278, 2.182, 11.253], [-0.701, 3.124, 11.402], [-6.714, 1.54, 11.467], [-4.343, 7.215, 11.541], [-5.718, 4.495, 11.576], [-4.339, -0.366, 11.659], [-5.638, -3.188, 11.754], [-7.06, 3.216, 12.689], [-5.707, 6.22, 12.775], [-3.98, 4.15, 12.776], [-2.73, -1.131, 12.803], [-1.785, 1.678, 12.826], [-6.854, -4.517, 12.837], [-5.151, 1.179, 12.834], [-5.824, -1.389, 12.867], [-1.147, 4.744, 12.811], [-2.095, 9.541, 13.144], [-3.022, 6.728, 13.13], [-7.746, 0.679, 13.121], [-2.331, 3.433, 14.237], [-4.225, -2.075, 14.249], [-7.191, 5.102, 14.298], [-3.268, 0.686, 14.279], [-8.149, 2.319, 14.393], [-7.16, -2.674, 14.246], [-5.255, 2.891, 14.227], [-4.261, 5.617, 14.331], [-3.275, 8.35, 14.449], [-6.176, 0.148, 14.381], [-0.383, 1.177, 14.409], [-1.373, 6.25, 14.494], [-5.87, -1.581, 15.595], [-6.801, 3.471, 15.596], [-7.75, 0.637, 15.789], [-1.038, 4.55, 15.618], [-2.025, 1.783, 15.624], [-6.809, -4.332, 15.656], [-2.047, 9.524, 15.781], [-2.972, 6.685, 15.823], [-3.971, 3.954, 15.581], [-4.858, 1.221, 15.638], [-2.964, -0.966, 15.617], [-5.902, 6.2, 15.58], [-4.24, -2.103, 16.91], [-5.21, 2.82, 16.966], [-6.115, 0.096, 17.067], [-7.157, -2.681, 16.97], [-0.441, 1.249, 17.079], [-7.155, 5.136, 17.019], [-8.041, 2.366, 16.985], [-1.33, 6.231, 17.157], [-2.361, 3.47, 16.922], [-3.253, 0.712, 17.024], [-3.309, 8.371, 17.054], [-4.349, 5.619, 17.05], [-7.49, -1.266, 18.471], [-8.318, 3.906, 18.429], [-1.652, 8.109, 18.45], [-2.606, 4.945, 18.43], [-3.587, 2.512, 18.402], [-0.86, 2.96, 18.419], [-1.756, -0.1, 18.453], [-4.741, 7.427, 18.434], [-5.522, 4.352, 18.401], [-6.591, 1.916, 18.433], [-4.477, -0.575, 18.387], [-5.508, -3.039, 18.392], [-5.808, -1.446, 19.818], [-6.861, 3.39, 19.882], [-7.804, 0.646, 19.821], [-1.123, 4.58, 19.886], [-2.058, 1.765, 19.807], [-6.832, -4.3, 19.717], [-2.032, 9.57, 19.896], [-2.98, 6.794, 19.782], [-3.962, 4.034, 19.867], [-4.877, 1.214, 19.808], [-2.978, -1.012, 19.92], [-5.882, 6.208, 19.782], [-1.414, 6.227, 21.222], [-0.461, 1.198, 21.182], [-3.301, 8.441, 21.253], [-4.292, 5.693, 21.181], [-5.226, 2.902, 21.181], [-2.372, 3.396, 21.23], [-3.33, 0.67, 21.207], [-4.299, -2.106, 21.209], [-7.176, 5.116, 21.092], [-8.131, 2.304, 21.254], [-6.179, 0.151, 21.186], [-7.16, -2.648, 21.112]]}}], "notes_on_the_results": {"notes": ["at this strain the contact's ideal crystal is unstable, and distorts in the cell as it does in the bulk; the interface energy is rough, since a thin film needn't distort just as that bulk does, and each 0.03 eV an atom between them is worth about 0.4 J/m², or 45% of the interface energy", "at electron barriers under 0.11 eV the Fermi level is inside r²SCAN's own conduction band, whose electrons may hold the barrier up", "in all of its cells the two crystals have mixed, so the interface isn't abrupt: the barrier there is that of the mixed layer found, and not of the contact's own crystal and face, and the interface energy includes the heat of that reaction, as far as this thin cell and short search let it go", "the search could add or remove atoms at the chemical potentials given, as if from a reservoir, and the interface energy includes what that gained; had the two crystals been their only source, with pure elements left over, the same cells would give −0.71 J/m², or less if those elements reacted in turn", "the learned potential has this contact's own cell up to 44% from r²SCAN's, so its choice of cells is less sure"]}, "run_times": ["structure search with the learned potential PET-MAD, 4 runs (134 to 257 atoms): 878 to 1,740 s each on 16 vCPUs (AMD EPYC).", "r²SCAN relaxation in our DFT code, 3 runs (134 to 246 atoms): 170 to 1,292 s each on 16 vCPUs (AMD EPYC, Intel Xeon).", "r²SCAN single point in our DFT code (135 atoms): 363 s on 16 vCPUs (AMD EPYC).", "r²SCAN single point in our DFT code (134 atoms): 81 s on 16 vCPUs (AMD EPYC).", "r²SCAN single point in our DFT code (246 atoms): 284 s on 60 vCPUs (AMD EPYC).", "r²SCAN single points of the bulk references in our DFT code (2 atoms): 6 s on 16 vCPUs (AMD EPYC).", "relaxation of the strained bulk contact with the learned potential PET-MAD, 3 runs (2 atoms): 14 to 18 s each on 4 vCPUs (Intel Xeon).", "relaxations of a shaken bulk supercell with the learned potential PET-MAD, 3 runs (56 to 96 atoms): 54 to 82 s each on 16 vCPUs (Intel Xeon).", "r²SCAN relaxation of a bulk supercell of the contact in our DFT code, 3 runs (56 to 96 atoms): 330 to 702 s each on 16 vCPUs (AMD EPYC, Intel Xeon).", "r²SCAN single point of a bulk supercell of the contact in our DFT code, 6 runs (56 to 96 atoms): 35 to 97 s each on 16 vCPUs (AMD EPYC, Intel Xeon)."]}